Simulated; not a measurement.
{"formula": "Ru2TiGe", "space_group": "Fm-3m", "property": "relaxed structure and ground state", "method": {"name": "r²SCAN", "program": "ABINIT 10.8.3", "in_general": "The crystal is relaxed with density functional theory in ABINIT, a plane-wave PAW code, using r²SCAN, a meta-GGA functional, with spin. DFT starts from a learned potential's guess (PET-MAD or PET-OMat) where that lies near the starting structure, and from the starting structure too where the guess goes far. A few collinear magnetic orders are tried wherever a moment survives, and the relaxation keeps the starting symmetry unless such an order lowers it. All this is at 0 K, for perfectly ordered crystals, without zero-point energy, spin–orbit coupling, a Hubbard U or long-range dispersion forces. ABINIT's PAW files are the JTH set, which was made with PBE."}, "values": {"volume_Å3_per_atom": 13.84, "density_g_per_cm3": 9.68, "formation_energy_eV_per_atom": -0.754, "band_gap_eV": 0.06, "least_direct_gap_eV": 0.35, "magnetic_order": "none"}, "structure": {"cell": {"a": 6.05}, "sites": [["Ru", "8c", 0.25, 0.25, 0.25], ["Ti", "4a", 0, 0, 0], ["Ge", "4b", 0.5, 0.5, 0.5]], "relaxed_in": "r²SCAN", "starting_structure": "a calculated one from the Materials Cloud three-dimensional crystals database, as copied in the data set Massive Atomic Diversity", "before_relaxation": {"space_group": "Fm-3m", "cell": {"a": 6.007}, "sites": [["Ru", "8c", 0.25, 0.25, 0.25], ["Ti", "4a", 0, 0, 0], ["Ge", "4b", 0.5, 0.5, 0.5]]}}, "notes_on_the_results": {"notes": ["Relaxed Ru₂TiGe: space group Fm-3m, 4 atoms in the primitive cell, 13.84 Å³ per atom, 9.68 g/cm³", "Neighbours: Ru has 4 Ge at 2.62 Å, 4 Ti at 2.62 Å and 6 Ru at 3.03 Å. Ti has 8 Ru at 2.62 Å and 6 Ge at 3.03 Å. Ge has 8 Ru at 2.62 Å and 6 Ti at 3.03 Å.", "Formation energy: −0.754 eV per atom, from hcp Ru (space group P6_3/mmc), ω-Ti (space group P6/mmm, lower in r²SCAN than its usual form) and Ge (space group Fd-3m).", "Magnetism: no moments. No lower state came from starting with parallel spins.", "Band gap (r²SCAN): 0.06 eV, indirect, from Γ to X. The least direct gap is 0.35 eV, at Γ."]}, "run_times": {"this_calculation": ["ABINIT, r²SCAN single point, 4 runs (4 atoms): from 48 s (8×8×8 k-mesh) to 1.7 min (432 k-points, spin-polarised, light settings) on 16 vCPUs, summing to 5.0 min.", "The learned potential PET-OMat, finite-difference Hessian to precondition DFT's relaxation, 3 runs (4 atoms): 11 to 12 s each on 4 vCPUs, summing to 35 s.", "ABINIT, r²SCAN relaxation, 3 runs (4 atoms): from 36 s (7×7×7 k-mesh, 1 step) to 1.9 min (2,000 k-points, 1 step) on 16 vCPUs, summing to 3.9 min.", "ABINIT, r²SCAN single point with band energies (4 atoms, 9×9×9 k-mesh, bands at 81 k-points): 2.0 min on 16 vCPUs (AMD EPYC).", "Together these used 2.9 vCPU-hours."]}}